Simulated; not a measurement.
{"formula": "Sm6IrO12", "space_group": "R-3", "property": "effective masses", "method": {"name": "r²SCAN without spin–orbit coupling or phonons, as the bare bands' conductivity masses, averaged over each edge's carriers at 300 K", "program": "Our DFT code and BoltzTraP2 26.3.1"}, "notes": ["A carrier's mass is the harmonic mean over directions.", "The distance to the next band is the least at one k-point, among the states within 0.1 eV of the edge.", "The masses are averaged over magnetic domains.", "Spin–orbit coupling on its heavy atoms can change the masses markedly.", "Real 4f levels, which are left out, can lie within the gap, and then take the place of a band edge.", "The moments are held in their order, which a real crystal may have lost at 300 K. Another order, even of nearly the same energy, can halve or double a heavy mass.", "The remaining notes are on the crystal's structure and ground state.", "Sm is calculated as trivalent, with its 4f electrons held in the core, so their moment and levels are left out. Its PAW file is pslibrary's, regenerated with an added f projector that was set by agreement with VASP.", "Sm's empty 4f level may really lie below the conduction band, and narrow the gap.", "With spin–orbit coupling a gap in r²SCAN is usually too narrow, so it needn't be nearer the real one than the gap without.", "The ground state's values with spin–orbit coupling are our DFT code's without it, plus the changes that VASP finds in r²SCAN, since our DFT code can't add it with our PAW files that hold 4f electrons in the core.", "The magnetic orders were compared without spin–orbit coupling, which is strong on Ir, and can change which is lowest.", "r²SCAN can choose the wrong magnetic order, or give one to a crystal that really has none."], "caution": "Some of these results are doubtful; see the notes after them.", "structure": {"cell": {"a": 9.987, "c": 9.567}, "sites": [["Sm", "18f", 0.0455, 0.2565, 0.6448], ["Ir", "3a", 0, 0, 0], ["O", "18f", 0.0359, 0.2255, 0.4028], ["O", "18f", 0.0424, 0.1829, 0.8914]], "relaxed_in": "r²SCAN", "starting_structure": "a calculated one from the Alexandria database"}, "values": {"electron_mass_mₑ": 28, "electron_masses_by_direction_mₑ": {"in the ab plane": 26, "along c": 32}, "electron_density_of_states_mass_mₑ": 14, "effective_density_of_conduction_states_at_300_K_per_cm3": 1.3e+21, "distance_to_the_next_conduction_band_of_its_spin_eV": 0.01, "hole_mass_mₑ": 5.5, "hole_masses_by_direction_mₑ": {"in the ab plane": 4.8, "along c": 7.7}, "hole_density_of_states_mass_mₑ": 6.0, "effective_density_of_valence_states_at_300_K_per_cm3": 3.7e+20, "distance_to_the_next_valence_band_of_its_spin_eV": 0.01}, "ground_state": {"method": "r²SCAN", "program": "our DFT code", "energy_above_hull_meV_per_atom": 0, "magnetic_order_without_4f_moments": "antiferromagnetic"}, "notes_on_the_results": {"notes": ["The gap of these bands, 1.08 eV, is well under HSE06's, 2.13, so their edges may be other states than the real ones, or have other shapes.", "The magnetic cell is twice as large as the crystal's primitive cell. That folds the bands, so the next band can be the same one, brought from another wavevector.", "The remaining notes are on the crystal's structure and ground state.", "The ground state's band edges weren't searched for again with spin–orbit coupling, so its gap with that may be too wide.", "Without a U, the gap in r²SCAN of a compound with moments on an open d shell can be several times too narrow."], "on_the_method": {"known_error": "We have no test on magnets or on bands as narrow as its electrons' and holes', whose masses depend strongly on the functional, and whose real carriers often hop as small polarons."}}, "run_times": {"this_property": ["Our DFT code, r²SCAN single point with band energies, 6 runs (38 atoms, 96 k-points, spin-polarised): from 72 s (bands at 160 k-points) to 3.7 min (bands at 287 k-points) on 16 vCPUs, summing to 16 min.", "BoltzTraP2, band interpolation and Boltzmann transport (38 atoms, 22 bands, 326 irreducible k-points): 5 s on 4 vCPUs (Intel Xeon).", "Together these used 4.1 vCPU-hours."]}}